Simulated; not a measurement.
{"formula": "YbAl2", "space_group": "Fd-3m", "property": "a calculation that gave no result", "of": "relaxed structure and ground state", "method": {"name": "SCAN", "program": "VASP 6.6.1", "in_general": "The crystal is relaxed with density functional theory in VASP, a plane-wave PAW code, using SCAN, a meta-GGA functional, with spin. DFT starts from a learned potential's guess (PET-MAD or PET-OMat) where that lies near the starting structure, and from the starting structure too where the guess goes far. A few collinear magnetic orders are tried wherever a moment survives, and the relaxation keeps the starting symmetry unless such an order lowers it. All this is at 0 K, for perfectly ordered crystals, without zero-point energy, spin–orbit coupling, a Hubbard U or long-range dispersion forces. VASP gives the energies, forces and stresses, and our own optimiser moves the atoms and the cell, with the stress corrected for the finite cutoff."}, "notes": ["Its times may leave out other runs that it had begun."], "structure": {"relaxed_in": null, "starting_structure": "a calculated one from the Materials Project", "before_relaxation": {"space_group": "Fd-3m", "origin_choice": 2, "cell": {"a": 7.973}, "sites": [["Yb", "8a", 0.125, 0.125, 0.125], ["Al", "16d", 0.5, 0.5, 0.5]]}}, "notes_on_the_results": {"notes": ["The structure did not settle into a minimum."]}, "run_times": {"this_calculation": ["VASP, SCAN single point, 6 runs (6 atoms): from 91 s (4×4×4 k-mesh, spin-polarised, light settings) to 22 min (7×7×7 k-mesh, spin-polarised) on 4 vCPUs (Intel Xeon), summing to 50 min.", "The learned potential PET-OMat, finite-difference Hessian to precondition DFT's relaxation, 3 runs (6 atoms): 6 to 9 s each on 4 vCPUs, summing to 24 s.", "VASP, SCAN relaxation, 2 runs (6 atoms): 16 min (7×7×7 k-mesh, 5 steps) and 32 min (6×6×6 k-mesh, 7 steps) on 4 vCPUs (Intel Xeon).", "VASP, SCAN relaxation, unconverged (6 atoms, 7×7×7 k-mesh, spin-polarised, 26 steps): 33 min on 16 vCPUs (Intel Xeon).", "Together these used 15 vCPU-hours."]}}